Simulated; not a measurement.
{"formula": "GaAl7N8", "space_group": "Cm", "property": "Pockels effect", "method": {"name": "r²SCAN perturbation theory for χ⁽²⁾, the Raman tensors, the Born charges and the vibrations at Γ, in a clamped cell at 0 K and at low optical frequency", "program": "The DFT code for χ⁽²⁾, the Raman tensors and the refractive indices for the vibrations, the Born charges and the clamped permittivity for the crystal's structure, with our own scripts for combining those by Veithen, Gonze and Ghosez's formula", "known_error": "In our tests on ten bulk crystals with gaps over 1.5 eV in r²SCAN, a main entry was typically 16% from the measured one and 0.6 to 1.3 times it, but three or four times off against films of AlN and GaN, and other entries were rougher."}, "notes": ["r is in Voigt's notation, with x along a, y along b and z normal to both. Symmetry gives the entries that aren't listed, and all change sign in the inverted crystal.", "Each largest value is over all polarisations of the light and directions of the field. The field's sense, which isn't given, is the one that makes r positive, and its parts' signs follow that.", "A field E changes the refractive index n by −n³rE/2.", "The electrons' and the ions' parts are given for the six largest entries only.", "The remaining notes are on the crystal's structure and ground state.", "The gap in r²SCAN is typically 20 to 30% too narrow, by our tests."], "structure": {"cell": {"a": 10.018, "b": 6.231, "c": 7.364, "beta": 132.88}, "sites": [["Ga", "2a", 0, 0, 0], ["Al", "2a", 0.0854, 0, 0.6667], ["Al", "2a", 0.5012, 0, 0.0005], ["Al", "2a", 0.5827, 0, 0.666], ["Al", "4b", 0.2511, 0.2502, 0.5007], ["Al", "4b", 0.3348, 0.2494, 0.1681], ["N", "2a", 0.3109, 0, 0.0007], ["N", "2a", 0.3929, 0, 0.6667], ["N", "2a", 0.8053, 0, 1], ["N", "2a", 0.8928, 0, 0.6602], ["N", "4b", 0.0613, 0.2506, 0.5007], ["N", "4b", 0.1471, 0.2547, 0.1709]], "relaxed_in": "r²SCAN", "starting_structure": "an ordered model of a disordered alloy, made by putting other elements into a structure from the Materials Project or the Crystallography Open Database and relaxing it with the learned potential PET-OMat"}, "values": {"largest_r_pm_per_V": 1.95, "largest_n3r_pm_per_V": 18.5, "largest_n3r_over_the_permittivity_along_the_field_pm_per_V": 2.0, "of_the_largest_r": {"light_polarised": "along a", "field": "along a", "electrons_part_pm_per_V": 0.49, "ions_part_pm_per_V": 1.45, "clamped_permittivity_along_the_field": 9.24, "vibrations_that_give_most": [{"frequency_cm-1": 611, "part_pm_per_V": 1.05, "kinetic_energy": "67% on N and 32% on Al"}]}, "r_pm_per_V": {"r11": -1.95, "r21": 0.66, "r31": 0.65, "r53": 0.41, "r62": 0.41, "r23": -0.08, "r42": -0.08, "r33": 0.07, "r51": 0.0, "r13": 0.0}, "electrons_parts_pm_per_V": {"r11": -0.49, "r21": -0.07, "r31": -0.07, "r53": -0.07, "r62": -0.06, "r23": -0.07}, "ions_parts_pm_per_V": {"r11": -1.45, "r21": 0.72, "r31": 0.72, "r53": 0.48, "r62": 0.48, "r23": -0.01}, "refractive_indices_for_light_polarised": {"along b": 2.076, "at θ = 0° from z and φ = 0° from x": 2.076, "along a": 2.119}}, "ground_state": {"method": "r²SCAN", "program": "dft", "energy_above_hull_meV_per_atom": 3, "magnetic_order": "none"}, "notes_on_the_results": {"notes": ["The electrons' response keeps r²SCAN's own gap, which is about 4.5 eV on its k-mesh, though a mesh can miss the band edges. The cell is clamped, as above its acoustic resonances, so the part that a piezoelectric strain adds is left out.", "The product n³r is largest for about the same light and field as r.", "The ratio of n³r to the clamped permittivity along the field is largest for about the same light and field as r.", "The structure was relaxed with older ones. The vibrations and the Born charges have the older ones too."]}, "run_times": {"this_property": ["r²SCAN DFPT Γ-point phonons, permittivity and Born charges with their ground state (16 atoms, 63 k-points, 63-point k-mesh for the density and further k-points of its own for the field's response): 81 s on 4 vCPUs (Intel Xeon 6975P-C).", "r²SCAN DFPT Raman tensors and χ⁽²⁾ with their ground state (16 atoms, 3×3×3 k-mesh, further k-points of its own for the field's response): 5.1 min on 16 vCPUs (Intel Xeon).", "Together these used 87 vCPU-minutes."]}}